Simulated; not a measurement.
{"series": "A radical breaks one of a surface atom's bonds (the etchant: H; the surface: Si(100)-(2×1), with one H on each dimer atom; the site: 1; the bond: to *Si (a back bond); the atom's end groups: H; the atom's bonds to the solid: 3; the atom that the radical attacks: the reacting one)", "what_changes": "the dopant", "about": "These values are gathered from the members' own records, and the series may have further members that aren't given here. A pair of members is compared in the methods that have both. The methods disagree on it if two put it in opposite orders, each by more than any stated margin, and it's otherwise too close to tell if one is within that margin. Signs are counted likewise. A percentage is null where the mean size is within the margin. Agreement between methods doesn't show that they're right.", "quantities": [{"quantity": "the largest rise on the whole way from the reactants to the products, any desorption included, in eV", "methods_and_checks": ["Plane-wave PAW DFT on slabs in VASP 6.6.1, with no zero-point terms. A learned potential proposed the structures, r²SCAN+rVV10 converged them, and any other method is a single point on those. For five abstractions of H from silanes and germane by H or Br atoms in the gas, whose measured activation energies are 0.03 to 0.22 eV, r²SCAN+rVV10 and HSE06-D3(BJ) gave no barrier, and CCSD(T) on r²SCAN+rVV10's paths was 67% too low, so all missed our mark. The highest step of one atom's removal didn't predict the measured activation energies of eight whole etches of Si and SiO₂, and missed our mark. Three of those, all by halogens or their atoms, had a stage for which no path to a stable product was found, and the other five were off by 0.8 eV on average (about 80%). These checks, and any counts of repeated searches, are from calculations in our DFT code, another code. The quickest 26 of 28 steps that were searched afresh in both codes had the same sort of outcome, though in one a search found only a part of the path. Their r²SCAN+rVV10 barriers and other energies differed by a mean 0.018 eV (under 2%), and by at most 0.05 eV but for two reaction energies (0.13 and 0.28 eV), whose searches probably found different products. The other 2 weren't compared. RPBE has no dispersion term, so can put a state that dispersion binds, as it does a large adsorbed molecule, far too high. The methods' agreement is therefore also counted without it. One dopant atom in so small a slab is very heavy doping (about 2% of its Si atoms), with no depletion layer. Where its carrier leaves the band for the reacting site, the k-mesh is coarse: in our DFT code a finer one lowered two such barriers on B-doped Si by 0.09 eV (6%). "], "members": [{"member": "As", "note": "No saddle was found. Its own record lists a doubt.", "r²SCAN+rVV10": 0.0}, {"member": "P", "note": "No saddle was found. Its own record lists a doubt.", "r²SCAN+rVV10": 0.0}]}, {"quantity": "the reaction energy, in eV", "methods_and_checks": ["Plane-wave PAW DFT on slabs in VASP 6.6.1, with no zero-point terms. A learned potential proposed the structures, r²SCAN+rVV10 converged them, and any other method is a single point on those. For five abstractions of H from silanes and germane by H or Br atoms in the gas, whose measured activation energies are 0.03 to 0.22 eV, r²SCAN+rVV10 and HSE06-D3(BJ) gave no barrier, and CCSD(T) on r²SCAN+rVV10's paths was 67% too low, so all missed our mark. The highest step of one atom's removal didn't predict the measured activation energies of eight whole etches of Si and SiO₂, and missed our mark. Three of those, all by halogens or their atoms, had a stage for which no path to a stable product was found, and the other five were off by 0.8 eV on average (about 80%). These checks, and any counts of repeated searches, are from calculations in our DFT code, another code. The quickest 26 of 28 steps that were searched afresh in both codes had the same sort of outcome, though in one a search found only a part of the path. Their r²SCAN+rVV10 barriers and other energies differed by a mean 0.018 eV (under 2%), and by at most 0.05 eV but for two reaction energies (0.13 and 0.28 eV), whose searches probably found different products. The other 2 weren't compared. RPBE has no dispersion term, so can put a state that dispersion binds, as it does a large adsorbed molecule, far too high. The methods' agreement is therefore also counted without it. One dopant atom in so small a slab is very heavy doping (about 2% of its Si atoms), with no depletion layer. Where its carrier leaves the band for the reacting site, the k-mesh is coarse: in our DFT code a finer one lowered two such barriers on B-doped Si by 0.09 eV (6%). "], "members": [{"member": "As", "note": "Its own record lists a doubt.", "r²SCAN+rVV10": -1.77, "HSE06-D3(BJ)": -1.8, "rev-vdW-DF2": -1.93, "RPBE": -1.75}, {"member": "P", "note": "Its own record lists a doubt.", "r²SCAN+rVV10": -1.77, "HSE06-D3(BJ)": -1.78, "rev-vdW-DF2": -1.94, "RPBE": -1.77}], "agreement": {"margin": 0.03, "all methods but RPBE": {"on_each_member's_sign": {"agree": 2, "disagree": 0}, "on_each_pair's_order": {"agree": 0, "disagree": 0, "too_close_to_tell": 1}}, "all methods": {"on_each_member's_sign": {"agree": 2, "disagree": 0}, "on_each_pair's_order": {"agree": 0, "disagree": 0, "too_close_to_tell": 1}}, "HSE06-D3(BJ) against r²SCAN+rVV10": {"on_each_member's_sign": {"agree": 2, "disagree": 0}, "on_each_pair's_order": {"agree": 0, "disagree": 0, "too_close_to_tell": 1}, "mean_difference": -0.02, "mean_absolute_difference_as_percent_of_the_mean_size": 1.1, "mean_absolute_difference_in_changes_between_members_as_percent_of_their_mean_size": null}, "rev-vdW-DF2 against r²SCAN+rVV10": {"on_each_member's_sign": {"agree": 2, "disagree": 0}, "on_each_pair's_order": {"agree": 0, "disagree": 0, "too_close_to_tell": 1}, "mean_difference": -0.165, "mean_absolute_difference_as_percent_of_the_mean_size": 9.3, "mean_absolute_difference_in_changes_between_members_as_percent_of_their_mean_size": null}, "RPBE against r²SCAN+rVV10": {"on_each_member's_sign": {"agree": 2, "disagree": 0}, "on_each_pair's_order": {"agree": 0, "disagree": 0, "too_close_to_tell": 1}, "mean_difference": 0.01, "mean_absolute_difference_as_percent_of_the_mean_size": 0.6, "mean_absolute_difference_in_changes_between_members_as_percent_of_their_mean_size": null}}}]}